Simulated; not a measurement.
{"formula": "RbYSe4", "space_group": "P4/nbm", "property": "relaxed structure and formation energy", "method": {"name": "r²SCAN+rVV10", "program": "dft"}, "notes": ["A learned potential took the relaxation's first steps, and DFT finished it. No distortion of lower symmetry was looked for, except any that an order of spins or orbitals brings, so the crystal may be unstable against one.", "The hull is built from a list of measured and predicted phases of these elements, in the same method. Most of those were relaxed by a learned potential and then loosely by DFT, which in a few left the potential's cell as it was.", "In our tests the cohesive energies of 22 transition metals missed by 0.4 eV per atom on average, and a compound carries its elements' errors in proportion.", "The formation energy is relative to bcc Rb, hcp Y (ferromagnetic in r²SCAN+rVV10, unlike the real metal; the moments lower that metal by about 40 meV per Y atom) and trigonal Se.", "Our list of phases has no other structure of this formula, so none was compared."], "caution": "Some of these results are doubtful; see the notes after them.", "structure": {"origin_choice": 2, "cell": {"a": 6.258, "c": 8.495}, "sites": [["Rb", "2a", 0.25, 0.25, 0], ["Y", "2b", 0.25, 0.25, 0.5], ["Se", "8m", 0.1144, 0.8856, 0.2989]], "relaxed_in": "r²SCAN+rVV10", "before_relaxation": {"source": "a calculated one, made by putting other elements into a structure from the Materials Project or the Crystallography Open Database and relaxing it with the learned potential PET-OMat", "space_group": "P4/nbm", "origin_choice": 2, "cell": {"a": 6.297, "c": 8.718}, "sites": [["Rb", "2a", 0.25, 0.25, 0], ["Y", "2b", 0.25, 0.25, 0.5], ["Se", "8m", 0.1131, 0.8869, 0.3022]]}}, "values": {"formation_energy_eV_per_atom": -1.369, "energy_above_hull_meV_per_atom": 0, "cohesive_energy_eV_per_atom": 4.03, "band_gap_eV": 0.76, "gap_is_direct": false, "least_direct_gap_eV": 1.6, "density_g_per_cm3": 4.89, "volume_Å3_per_atom": 27.73, "magnetic_order": "none", "dimensions_of_bonding": 3, "is_polar": false, "nearest_neighbours_Å": {"Se–Se": 2.4, "Y–Se": 2.97, "Rb–Se": 3.52}, "neighbours": {"Rb": "8 Se at 3.52 Å", "Y": "8 Se at 2.97 Å [YSe₈ square antiprism]", "Se": "1 Se at 2.40 Å, 2 Y at 2.97 Å and 2 Rb at 3.52 Å"}, "lowest_mixture_of_other_formulas": [{"formula": "RbYSe2", "space_group": "R-3m", "share_of_atoms": 0.667, "formation_energy_eV_per_atom": -2.043, "structure_is_by_analogy": true}, {"formula": "Se", "share_of_atoms": 0.333}], "energy_above_that_mixture_meV_per_atom": -7}, "notes_on_the_results": {"notes": ["Through its 8 Se, Y shares edges with 4 Y. That count leaves out Rb.", "The relaxed crystal is itself among the listed phases, one from Alexandria.", "No moments survive from a start with parallel spins.", "The band gap is indirect, from Γ to a point near k = (0.28, 0.28, 0.01). The least direct gap lies at Γ. Here k is in the reciprocal axes of the conventional cell.", "At its size, the gap in r²SCAN+rVV10 is typically 20 to 40% too narrow, by our tests, and can be under half the real one."], "on_the_method": {"known_error": "On compounds with a large volume per atom in our tests, it missed measured formation enthalpies by 0.06 eV per atom and volumes by 1.7% on average. Its competing phases and elements may have used any of our builds. Put on one zero, their energies agreed within 0.13 meV per atom in nine of ten, but about one magnetic run in fifty ended in another state."}}, "run_times": {"relaxation_and_ground_state": ["The learned potential PET-MAD, first guess at the structure, which DFT may not use (12 atoms): 8 s on 4 vCPUs (Intel Xeon).", "r²SCAN+rVV10 single point, 3 runs (12 atoms): from 12 s (108 k-points) to 26 s (256 k-points) on 4 vCPUs (Intel Xeon), summing to 62 s.", "r²SCAN+rVV10 relaxation (12 atoms, 64 k-points, 5 steps): 8 s on 16 vCPUs (Intel Xeon).", "r²SCAN+rVV10 single point with band energies (12 atoms, 64 k-points, bands at 62 k-points): 12 s on 16 vCPUs (Intel Xeon).", "r²SCAN+rVV10 single point with band energies, 2 runs (12 atoms, 64 k-points): 14 s (bands at 14 k-points) and 24 s (bands at 11 k-points) on 4 vCPUs (Intel Xeon).", "Together these used 13 vCPU-minutes."]}}